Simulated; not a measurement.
{"formula": "FrCeCuS3", "space_group": "Cmcm", "property": "electric field gradients and quadrupole couplings", "method": {"name": "r²SCAN+rVV10", "program": "dft", "known_error": "In our tests on 74 crystals, 83 quadrupole couplings of various elements lay typically 10% from the measured ones, and within 25% four times in five, though small ones can be far off."}, "notes": ["The gradients are for atoms at rest. Vzz is the tensor's principal value of largest size. A coupling is the size of eQVzz/h, for the isotope's tabulated quadrupole moment Q (Stone, IAEA, INDC(NDS)-0833, 2021). A site's number counts its element's sites in the structure's order.", "Spin–orbit coupling is left out, which can move the gradients at and beside Ce. In our tests it moved some heavy elements' by next to nothing, and Bi's in Bi₂Se₃ by over half.", "We haven't compared a gradient at Fr with measurement, so the known error doesn't cover it.", "The remaining notes are on the crystal's structure and ground state.", "Nearly all the compounds of Fr from which the hull is built are copies of like elements' compounds, so a missing competing phase is likelier than usual.", "r²SCAN leaves the 4f electron of trivalent Ce at the Fermi level, which can make an insulator a metal. A partly filled 4f shell has several states in r²SCAN, and a calculation can end in one that is up to 0.1 eV per atom above the lowest.", "r²SCAN+rVV10 puts Cu's and Ag's filled d levels too high, so such a compound's gap is typically 0.6 to 1.1 eV too narrow, and can close."], "caution": "Some of these results are doubtful; see the notes after them.", "structure": {"cell": {"a": 4.033, "b": 15.43, "c": 10.421}, "sites": [["Fr", "4c", 0, 0.2608, 0.25], ["Ce", "4a", 0, 0, 0], ["Cu", "4c", 0, 0.5348, 0.25], ["S", "4c", 0, 0.9506, 0.25], ["S", "8f", 0, 0.3878, 0.562]], "relaxed_in": "r²SCAN+rVV10", "starting_structure": "a guess, made by putting other elements into another crystal's structure, with its cell estimated from like compounds, by learned potentials and a fit to DFT's volumes"}, "values": {"sites": {"Fr": {"Vzz_1e21_V_per_m2": 17.4, "asymmetry": 0.86}, "Ce": {"Vzz_1e21_V_per_m2": 6.57, "asymmetry": 0.48}, "Cu": {"Vzz_1e21_V_per_m2": 0.5, "asymmetry": 0.9, "Vzz_axis": "along b", "isotope": "63Cu", "quadrupole_coupling_size_MHz": 2.64, "highest_NQR_line_MHz": 1.49}, "S1": {"Vzz_1e21_V_per_m2": 5.11, "asymmetry": 0.61, "isotope": "33S", "quadrupole_coupling_size_MHz": 8.57, "highest_NQR_line_MHz": 4.55}, "S2": {"Vzz_1e21_V_per_m2": 4.51, "asymmetry": 0.11, "isotope": "33S", "quadrupole_coupling_size_MHz": 7.56, "highest_NQR_line_MHz": 3.79}}}, "ground_state": {"method": "r²SCAN+rVV10", "program": "dft", "energy_above_hull_meV_per_atom": 0, "magnetic_order": "none"}, "notes_on_the_results": {"notes": ["By Löwdin's projections, Cu's d orbitals hold 9.71 electrons, and dxy + dx²−y² − (dxz + dyz)/2 − dz² is −0.04, with z along the axis of Vzz. These counts move charge from anions to cations, so they compare only between sites with like neighbours, and to about 0.03 electron. A positive imbalance makes Vzz more positive, but uneven p orbitals, which aren't counted, often outweigh it.", "Where the asymmetry is near 1, Vzz's sign and axis say little.", "The remaining notes are on the crystal's structure and ground state.", "Its Ce comes out tetravalent, with no moment, which is doubtful in a compound without N, O, F or Cl: in our tests Ce was trivalent in all 30 such compounds that had a gap and a measured structure, though most of their formulas ask for that. So the real crystal, if it exists, may have moments on Ce, and then a narrower gap or none, whatever the method's usual error."]}, "run_times": {"this_property": ["r²SCAN+rVV10 single point with electric field gradients (12 atoms, 120 k-points): 2.1 min on 4 vCPUs (Intel Xeon).", "r²SCAN+rVV10 single point (12 atoms, 120 k-points): 97 s on 4 vCPUs (Intel Xeon).", "Together these used 15 vCPU-minutes."]}}